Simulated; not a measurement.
{"formula": "Ca2MgSbN", "space_group": "P4/mmm", "property": "band gap", "method": {"name": "HSE06, without phonons or spin–orbit coupling, but for the values that name the coupling", "program": "dft", "known_error": "In our tests HSE06 closed several narrow gaps, of up to 0.3 eV, and an optical one of 0.75 eV. A zero can also be false where the real crystal has a lower symmetry."}, "notes": ["The calculation keeps the crystal's symmetry, so it could miss a gap that needs orbitals or charges to order, or atoms to pair.", "The change that spin–orbit coupling makes to the gap is from HSE06 made self-consistent with it.", "A gap that the coupling opens usually lies between inverted bands."], "caution": "The crystal's structure or ground state is in some doubt; see the notes after the results.", "values": {"band_gap_eV": 0.0, "band_gap_with_spin_orbit_eV": 0.06}, "structure": {"cell": {"a": 4.897, "c": 4.31}, "sites": [["Ca", "2e", 0, 0.5, 0.5], ["Mg", "1a", 0, 0, 0], ["Sb", "1c", 0.5, 0.5, 0], ["N", "1b", 0, 0, 0.5]], "relaxed_in": "r²SCAN", "starting_structure": "a calculated one from the Alexandria database"}, "ground_state": {"method": "r²SCAN", "program": "dft", "energy_above_hull_meV_per_atom": 34, "band_gap_eV": 0.0, "band_gap_with_spin_orbit_eV": 0.0, "magnetic_order": "none"}, "notes_on_the_results": {"notes": ["The bands touch, cross or nearly do, so any gap is under 0.05 eV.", "The band edges aren't followed once the gap has closed, so how far the bands overlap or have crossed is unknown.", "The remaining notes are on the crystal's structure and ground state.", "The ground state's bands, in r²SCAN, touch or overlap only slightly, and that functional can close a real gap."]}, "run_times": {"this_property": ["HSE06 single point with band energies (5 atoms, 128 k-points, bands at 3 k-points): 21 s on 16 vCPUs (AMD EPYC).", "HSE06+SOC single point with band energies, 5 runs (5 atoms, 128 k-points): from 84 s to 1.8 min (both of those: bands at 7 k-points) on 16 vCPUs (AMD EPYC), summing to 7.8 min.", "Together these used 2.2 vCPU-hours."]}}